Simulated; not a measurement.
{"formula": "NdVO4", "space_group": "I4_1/amd", "property": "the optical frequencies, with the atoms that move in each", "method": {"name": "lattice dynamics at Γ, starting from the crystal as relaxed in r²SCAN0", "program": "our DFT code", "run_in": "r²SCAN0", "as_run": ["Our DFT code calculated the vibrations at Γ by perturbation theory in r²SCAN0, for the relaxed crystal. The force constants come from a coarser k-mesh than usual, and are corrected by the change that r²SCAN shows between the two."], "in_general": "The harmonic frequencies at the zone centre of the primitive cell are calculated in the ground state's own method and magnetic order, for a metal or an insulator. They leave out the longitudinal shift, anharmonicity and the rest of the zone, so they can't show that a crystal is stable. Against 15 or more crystals' measurements, r²SCAN's and HSE06's highest frequency was typically 2 or 3% off, more if soft. Our DFT code gives the force constants, or VASP the forces on displaced atoms, from which our own scripts take them. The scripts impose the crystal's symmetry and the acoustic sum rule, and find the modes.", "caveats": ["Our PAW files hold the 4f electrons of Nd in the core, as those of a trivalent ion, so its 4f moments and levels are left out unless a method treats that shell by name."]}, "notes": ["Our DFT code calculated the vibrations at Γ by perturbation theory in r²SCAN0, for the relaxed crystal. The force constants come from a coarser k-mesh than usual, and are corrected by the change that r²SCAN shows between the two."], "structure": {"origin_choice": 2, "cell": {"a": 7.32, "c": 6.408}, "sites": [["Nd", "4a", 0, 0.75, 0.125], ["V", "4b", 0, 0.25, 0.375], ["O", "16h", 0, 0.0716, 0.2072]], "relaxed_in": "r²SCAN0", "starting_structure": "a measured one from the Crystallography Open Database"}, "values": {"lowest_optical_vibration_at_Γ_in_cm⁻¹": 91, "highest_vibration_at_Γ_without_the_longitudinal_shift_in_cm⁻¹": 944}, "notes_on_the_results": {"notes": ["Optical vibrations at Γ in cm⁻¹, each with the element that has the largest share of its kinetic energy: 91 (100% O), 120 (×2, 57% Nd), 133 (86% Nd), 161 (×2, 56% O), 171 (100% O), 174 (×2, 38% O), 233 (45% O), 251 (×2, 66% O), 252 (51% O), 278 (×2, 92% O), 280 (100% O), 321 (×2, 80% O), 354 (100% O), 398 (×2, 88% O), 405 (100% O), 468 (70% O), 474 (100% O), 499 (78% O), 811 (×2, 66% O), 836 (60% O), 840 (65% O), 853 (×2, 68% O), 932 (100% O), 944 (100% O). In a polar crystal these are the transverse frequencies.", "Each element's frequency in cm⁻¹, if one of its atoms moved in every primitive cell, all in step, with the other atoms held, as a root mean square over sites and directions: Nd 152, V 534 and O 511. The root mean square of all the frequencies at Γ, with the three acoustic ones as zero, is 475 cm⁻¹."]}, "run_times": {"this_calculation": ["Our DFT code, r²SCAN0 DFPT Γ-point phonons with their ground state (12 atoms, 45 k-points): 13 min on 16 vCPUs (Intel Xeon).", "Our DFT code, r²SCAN DFPT Γ-point phonons with their ground state, 2 runs (12 atoms): 28 s (45 k-points) and 99 s (4×4×4 k-mesh) on 16 vCPUs.", "Together these used 4.1 vCPU-hours."]}}